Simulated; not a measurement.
{"formula": "C7H4Ag3O5P", "space_group": "P2_1/c", "property": "spin–orbit splittings at the band edges", "method": {"name": "r²SCAN with spin–orbit coupling", "program": "dft", "known_error": "In our tests on 11 semiconductors with no atom heavier than tellurium, r²SCAN's split-off energies were typically 5% under the measured ones (in Carrier and Wei, arXiv:cond-mat/0403409), while its gaps are usually too narrow, and its spin splittings have had only one test against measurement (Sakano et al., arXiv:1205.3005)."}, "notes": ["The bands, and so the gap, were made self-consistent with spin–orbit coupling, with no atom moved.", "The crystal has an inversion, which with time reversal keeps every level twofold, so no band's spins are split.", "Coordinates of k are in the reciprocal axes of the conventional cell.", "The remaining notes are on the crystal's structure and ground state.", "r²SCAN+rVV10 puts Cu's and Ag's filled d levels too high, so such a compound's gap is typically 0.6 to 1.1 eV too narrow, and can close."], "caution": "The crystal's structure or ground state is in some doubt; see the notes after the results.", "values": {"r²SCAN_gap_without_the_coupling_eV": 2.05, "r²SCAN_gap_with_the_coupling_eV": 2.03, "valence_top_at": "zone-boundary point k = (0, 0.5, 0)", "conduction_bottom_at": "Γ", "valence_spin_splitting_meV": 0, "valence_spin_splitting_coefficient_α_eV_Å": 0, "conduction_spin_splitting_meV": 0, "conduction_spin_splitting_coefficient_α_eV_Å": 0}, "structure": {"cell": {"a": 7.044, "b": 5.417, "c": 22.928, "beta": 93.61}, "sites": [["Ag", "4e", 0.0529, 0.18, 0.448], ["Ag", "4e", 0.2373, 0.6601, 0.432], ["Ag", "4e", 0.4448, 0.1996, 0.4541], ["H", "4e", 0.1148, 0.6716, 0.7678], ["H", "4e", 0.122, 0.7032, 0.6603], ["H", "4e", 0.3912, 0.5301, 0.264], ["H", "4e", 0.3893, 0.5086, 0.1558], ["C", "4e", 0.1744, -0.0241, 0.2429], ["C", "4e", 0.1769, -0.0392, 0.1826], ["C", "4e", 0.2501, 0.3025, 0.8367], ["C", "4e", 0.2517, 0.1815, 0.2721], ["C", "4e", 0.2534, 0.1523, 0.1507], ["C", "4e", 0.3301, 0.1275, 0.7406], ["C", "4e", 0.3296, 0.1412, 0.6802], ["P", "4e", 0.254, 0.132, 0.0722], ["O", "4e", 0.0705, 0.241, 0.5466], ["O", "4e", 0.1527, 0.0397, 0.3628], ["O", "4e", 0.2523, 0.64, 0.5543], ["O", "4e", 0.3462, 0.1318, 0.8623], ["O", "4e", 0.4325, 0.2303, 0.5543]], "relaxed_in": "r²SCAN+rVV10", "starting_structure": "a measured one from the Crystallography Open Database"}, "ground_state": {"method": "r²SCAN+rVV10", "program": "dft", "energy_above_hull_meV_per_atom": 256, "magnetic_order": "none"}, "notes_on_the_results": {"notes": ["Without the coupling, neither edge is a threefold level that lies clear of the other bands, so no split-off energy is given.", "The remaining notes are on the crystal's structure and ground state.", "Its cell's b ends 6% shorter than in the measured structure from which it began, which is beyond the usual error."]}, "run_times": {"this_property": ["r²SCAN single point, 2 runs (80 atoms): 18 s (18 k-points) and 62 s (48 k-points) on 16 vCPUs (Intel Xeon).", "r²SCAN single point with band energies, 3 runs (80 atoms, 18 k-points): from 23 s (bands at 9 k-points) to 72 s (bands at 44 k-points) on 16 vCPUs (Intel Xeon), summing to 2.2 min.", "r²SCAN+SOC single point with band energies (80 atoms, 18 k-points, with a search for the band edges over many further k-points): 2.5 min on 16 vCPUs (Intel Xeon).", "Together these used 96 vCPU-minutes."]}}